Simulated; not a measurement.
{"formula": "YMg3Au4", "space_group": "P4/mmm", "property": "orbital make-up of the electronic states", "method": {"name": "r²SCAN, with Löwdin's projections of the states", "program": "our DFT code", "known_error": "In our tests on 61 crystals, our DFT code and VASP agreed within 0.05 eV on a centre and 1 point on a share nine times in ten, but another choice of orbitals often changes a share by 10 to 60% of itself, and typically moves a centre by 0.1 eV, or by 0.3 for an early metal's d and 0.7 for a metal's p."}, "notes": ["Our DFT code projects the states on free atoms' orbitals, made orthogonal by Löwdin's method, and our own script averages over energy, so counts and shares are approximate.", "A shell's centre is the mean energy of the middle 80% of its filled states, over all its element's atoms, and its marks are the means around their 10% and 90% points. Its count includes its share of the bonds, so a formally empty shell has one too.", "Energies are from the Fermi level, and states are counted down to −12 eV, or −17 for Y 4d. A shell may have gaps between its marks, so its centre is a mean and needn't be a level. Weight in a distant band can pull a mark far out, and the centre too.", "Densities of states are of both spins, and are converged to about 5%, except beside narrow peaks and in dips. Those at the Fermi level are averaged over about 0.1 eV, so beside a steep edge they take in its tail.", "The d shell of Y is wide enough to take in part of the neighbours' states, so its weight in the filled states and at the Fermi level can be too high.", "These states are calculated without spin–orbit coupling, which would split Au 5d."], "caution": "Some of these results are doubtful; see the notes after them.", "values": {"filled_shells": {"Y 4d": {"electrons_per_atom": 2.5, "centre_eV": -2.91, "lower_mark_eV": -6.0, "upper_mark_eV": -0.3}, "Au 5d": {"electrons_per_atom": 9.7, "centre_eV": -5.02, "lower_mark_eV": -5.9, "upper_mark_eV": -4.0}}, "states_at_the_fermi_level_per_eV_per_atom": 0.39, "mean_states_per_eV_per_atom_in_ranges_from_the_fermi_level": {"−1.5 to 0 eV": 0.33, "−0.3 to 0 eV": 0.38, "0 to 0.3 eV": 0.41, "0 to 1.5 eV": 0.39}, "shares_at_the_fermi_level_percent": {"Y 4d": 31, "Au 5d": 8, "the rest": 61}, "states_at_the_fermi_level_per_eV_per_atom_of_its_element": {"Y 4d": 0.98, "Au 5d": 0.063}}, "structure": {"cell": {"a": 4.731, "c": 6.835}, "sites": [["Y", "1a", 0, 0, 0], ["Mg", "1b", 0, 0, 0.5], ["Mg", "1c", 0.5, 0.5, 0], ["Mg", "1d", 0.5, 0.5, 0.5], ["Au", "4i", 0, 0.5, 0.2682]], "relaxed_in": "r²SCAN", "starting_structure": "a calculated one from the Alexandria database"}, "ground_state": {"method": "r²SCAN", "program": "our DFT code", "energy_above_hull_meV_per_atom": 35, "magnetic_order": "none"}, "notes_on_the_results": {"notes": ["Within 1.5 eV of the Fermi level the density of states, per eV and atom and averaged over about 0.1 eV, is highest (0.47) at +1.10 eV. Within 1.5 eV of the Fermi level it is lowest (0.26) at −1.35 eV.", "The rest of the states lies in shells that aren't named, such as most elements' outer s, or in no orbital, as between the atoms. At the Fermi level it is so large that the named shells are a poor description. Most metals' empty p shells aren't projected on, so their neighbours' counts and shares take in part of that weight."]}, "run_times": {"this_property": ["Our DFT code, r²SCAN single point with density of states (8 atoms, 320 k-points, 1,960-point k-mesh for the density of states): 14 s on 16 vCPUs (AMD EPYC)."]}}